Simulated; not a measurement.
{"formula": "NiGe", "space_group": "Pnma", "property": "core-level shift in X-ray photoemission", "of": {"line": "Ni 2p", "reference": "NiAl, in space group 221"}, "method": {"name": "r²SCAN without spin–orbit coupling, with a core electron lifted to the Fermi level on one atom in a supercell of 32 atoms, and the valence electrons relaxed (ΔSCF). Our own script subtracts the reference crystal's result", "program": "VASP 6.6.1", "known_error": "In our tests on 43 lines of metals it missed the measured shifts by 0.3 eV on average, and Pd's and Pt's in intermetallics were about 0.6 too high."}, "notes": ["A positive shift is a higher binding energy than the reference's. The initial-state part is from the level's depth in the ground state, and the screening part is positive where the hole is screened less well than in the reference. Satellites, vibrations and surfaces are left out.", "The level's depth is from the crystal's own cell, and the screening part from two runs of the supercell with the same settings, with the hole and without. There the hole's atom is a species of its own, and the others may have softer PAW files.", "The reference was calculated at its measured structure."], "structure": {"cell": {"a": 5.317, "b": 3.443, "c": 5.807}, "sites": [["Ni", "4c", 0.0049, 0.25, 0.1924], ["Ge", "4c", 0.1906, 0.25, 0.5857]], "relaxed_in": "r²SCAN", "starting_structure": "a measured one from the Crystallography Open Database"}, "values": {"binding_energy_from_the_fermi_level_eV": 853.08, "binding_energy_shift_eV": 0.28, "initial_state_part_eV": 0.3, "screening_part_eV": -0.02, "counted_from": "the Fermi level", "reference_counted_from": "the Fermi level"}, "ground_state": {"method": "r²SCAN", "program": "our DFT code", "energy_above_hull_meV_per_atom": 0, "magnetic_order": "none"}, "run_times": {"this_property": ["VASP, r²SCAN ground state with its core levels, 2 runs: 33 s (2 atoms, 8,788 k-points) and 2.5 min (8 atoms, 840 k-points) on 16 vCPUs (Intel Xeon).", "VASP, r²SCAN ΔSCF core-level binding energy from a ground state and a core-hole run, 2 runs (32 atoms, 4×4×4 k-mesh): 3.7 to 7.8 min each on 16 vCPUs.", "Together these used 3.9 vCPU-hours.", "Its runs, timed or not, include those on its reference."]}}